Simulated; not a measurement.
{"formula": "Bi2TeO6", "space_group": "P2_1/c", "property": "point defect", "of": {"defect": "F on O's site", "site": ["O", "4e", 0.2648, 0.7799, 0.0977]}, "method": {"name": "r²SCAN supercell at one k-point, searched from several starting structures in PBEsol, corrected for its size, and set against HSE06's band edges", "program": "VASP 6.6.1, with our DFT code for the band edges and the permittivity, and pydefect 0.10.1 for the correction"}, "notes": ["Only the nearest neighbours are listed, so longer bonds may be left out. In such a compound of Bi, HSE06's gap may be too wide as well as too narrow, and the levels' depths err with it. The edges' error also passes into the formation energies of charged states, and of those with a shallow or localised carrier.", "The remaining notes are on the crystal's structure and ground state.", "With spin–orbit coupling a gap in r²SCAN is usually too narrow, so it needn't be nearer the real one than the gap without."], "caution": "Some of these results are doubtful; see the notes after them.", "values": {"host_band_gap_eV": 4.92, "stable_charges": [1, -1], "transition_levels": [{"charges": "+1/-1", "above_valence_band_eV": 3.17, "below_conduction_band_eV": 1.75}], "formation_energy_with_fermi_level_at_valence_band_top_eV": {"+1": -1.58, "0": 1.96, "-1": 4.75}, "formation_energy_with_fermi_level_in_mid_gap_eV": 0.88, "growth_for_these_energies": {"chemical_potentials_from_elements_at_0_K_eV": {"F": -2.31, "O": -0.13}, "in_equilibrium_with": ["solid TeO₃ from the Materials Project", "solid Bi₆Te₂O₁₅", "solid BiF₃ from the Materials Project", "solid BiTeO₄ from the Materials Project"]}, "capture_of_a_carrier": {"charge_before": -1, "captures": "hole", "zero_phonon_line_eV": 2.8, "relaxation_energy_eV": 1.28, "mean_phonon_energy_meV": 49, "huang_rhys_factor": 26.4, "classical_barrier_to_nonradiative_capture_eV": 0.45, "emission_peak_if_radiative_eV": 1.52, "emission_width_at_300_K_eV": 0.69}}, "structure": {"cell": {"a": 5.453, "b": 6.813, "c": 9.426, "beta": 123.48}, "sites": [["Bi", "4e", 0.2901, 0.1055, 0.7693], ["Te", "2a", 0, 0, 0], ["O", "4e", 0.1354, 0.0913, 0.2248], ["O", "4e", 0.2648, 0.7799, 0.0977], ["O", "4e", 0.3117, 0.1455, 0.0067]], "relaxed_in": "r²SCAN", "starting_structure": "a calculated one from the Open Quantum Materials Database"}, "ground_state": {"method": "r²SCAN", "program": "our DFT code", "energy_above_hull_meV_per_atom": 27, "magnetic_order": "none"}, "notes_on_the_results": {"notes": ["Charges from +1 to −1 were calculated, in a supercell of 72 atoms whose images lie 10.9 Å apart. There, at one mean-value k-point, away from Γ, VASP relaxed 14 defect structures with PBEsol, and then, with r²SCAN, the best at each charge that the defect held. A relaxation stops, often at its first step in the second functional, once it is predicted to gain under 4 meV more in the first or 8 meV in the second, and that gain is counted. One that runs out of steps may have up to 50 meV left. The size correction (after Kumagai and Oba) uses a static permittivity of 11.3 to 17.4 by axis. Of three sites it is on the one that is lowest at a charge of +1, by 0.12 and 0.55 eV in PBEsol. Its other charges were started only there, and on another site its levels may differ.", "Aligned by the mean electrostatic potential, HSE06's valence-band top lies 0.60 eV below r²SCAN's, and its conduction-band bottom 0.28 eV above r²SCAN's, whose gap is 4.04 eV with the supercell's settings. These values leave out spin–orbit coupling, which narrows the ground state's gap by 0.40 eV. Unless it is said below, a deep level stays put while those edges move, so its depth changes by that edge's shift.", "The level (+1/−1) takes more than one electron at once (negative U), and there the charge 0 lies 0.37 eV higher.", "At a charge of +1, it has 1 Te at 2.05 Å and 1 Bi at 2.45 Å, where O had 1 Te at 1.93 Å and 1 Bi at 2.17 Å. At a charge of −1, it has 2 Bi at 2.25 to 2.51 Å and 1 O at 2.64 Å, where O had 1 Te at 1.93 Å and 1 Bi at 2.17 Å (of which 1 Te is now 2.83 Å away), and lies 1.0 Å off the site.", "By these energies the crystal can't form from O₂ at 1000 K and 1 bar (−1.10 eV for O), so, of the growths that its competing phases allow, the one that needs the least of that gas is taken, whether or not it is the best. These energies put the crystal 3 meV per atom above its competing phases of other formulas, which is within the functional's error, so it is taken as level with them, which narrows the chemical potentials' range or fixes them.", "At a charge of −1 the defect can capture a hole from the valence-band top, which frees 2.80 eV. The atoms then move, by 5.8 amu^½ Å in mass-weighted distance, and give 1.28 eV to phonons, so the emission peaks at 1.52 eV. Of that relaxation, 0.31 eV is the correction for the cell's size, mostly for the ions' polarisation beyond it. The motion and its forces are only those within the cell. By the forces that set off that motion, the phonons' mean energy is 49 meV, and so the Huang–Rhys factor is 26. That makes the band 0.59 eV wide at half its height in the cold, and 0.69 eV at 300 K. The two states' parabolas cross 0.45 eV up, which is the classical barrier to capture without light. Any error in HSE06's gap passes into these energies. This capture is at the level (0/−1), 2.80 eV above the valence-band top and 2.12 eV below the conduction-band bottom. That isn't among the levels above, since the state at a charge of 0 misses being stable by 0.37 eV where it comes nearest. In that state, with one unpaired electron and 88% of the atoms' spin on one Te and four O, it has 2 Bi at 2.26 to 2.74 Å and 1 Te at 2.49 Å, where O had 1 Te at 1.93 Å and 1 Bi at 2.17 Å, and lies 0.5 Å off the site. Stiff modes rule the phonons' mean energy, so the Huang–Rhys factor is a lower bound. The hole is taken from its band's edge, though by this method it first traps itself in this crystal, by 0.76 eV, which would lower the zero-phonon line by as much. In our tests in GaN, this method's emission peaks were 0.15 to 0.9 eV too low.", "With the Fermi level less than 1.58 eV above the valence-band top, or less than 0.16 eV below the conduction-band bottom, its energy is below zero, so it would form until it had pushed the Fermi level back.", "The remaining notes are on the crystal's structure and ground state.", "The crystal's relaxation moved far from the starting structure.", "The crystal lies 27 meV per atom above another structure of this formula, one from our own calculations in space group P2_1/c too but with its atoms arranged differently.", "Another structure of this formula, one from the Materials Project in space group Cmce, lies 19 meV per atom below the crystal.", "Without spin–orbit coupling, a wide gap in r²SCAN of an oxide of Bi is typically within about 10% of the measured edge of absorption."], "on_the_method": {"known_error": "Twenty donors' levels were 0.15 eV from measured ones on average, but the seven deeper than 0.1 eV were 0.4 off and the worst 1.4; formation energies were 0.5 eV off for Schottky and Frenkel pairs, nearly all in halides, and a like calculation of neutral oxygen vacancies was 0.8 eV off."}}, "run_times": {"this_property": ["Our DFT code, r²SCAN single point (18 atoms, 36 k-points): 10 s on 4 vCPUs (AMD EPYC).", "Our DFT code, HSE06 single point with band energies (18 atoms, 24 k-points, bands at 3 k-points): 87 s on 16 vCPUs (AMD EPYC).", "Our DFT code, r²SCAN single point with band energies (18 atoms, 72 k-points, bands at 4 k-points): 21 s on 4 vCPUs (AMD EPYC).", "Our DFT code, r²SCAN DFPT Γ-point phonons, permittivity and Born charges with their ground state (18 atoms, 36 k-points, further k-points of its own for the field's response): 46 s on 16 vCPUs (AMD EPYC).", "pydefect, finite-size charge corrections, 14 runs: 2 to 3 s each on 4 vCPUs, summing to 33 s.", "Its runs, timed or not, include those on the perfect crystal, and any on an element, but not those behind its hull of competing phases."]}}